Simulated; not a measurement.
{"formula": "Sr3Nb2MoO9", "space_group": "P-3m1", "property": "magnetic ordering temperature, exchange couplings and magnons", "method": {"name": "r²SCAN linear response, with a classical Monte Carlo", "program": "The DFT code and UppASD 6.0.2"}, "notes": ["These values belong to the calculated collinear order, which may well not be the real one, and another order would have others.", "The spins are turned slightly, with all the electrons free to relax, and the energy is mapped on E = −Σ J e·e over pairs of unit vectors, so a positive J favours parallel spins.", "The response leaves out the U with which the crystal was relaxed.", "The Curie–Weiss temperature is much rougher than an ordering temperature, and can have the wrong sign where couplings compete.", "A coupling's neighbours are the number of such pairs that an atom of its first site has, on average.", "The remaining notes are on the crystal's structure and ground state.", "r²SCAN+U can choose the wrong magnetic order, or give one to a crystal that really has none."], "caution": "Some of these results are doubtful; see the notes after them.", "structure": {"cell": {"a": 5.714, "c": 7.017}, "sites": [["Sr", "1a", 0, 0, 0], ["Sr", "2d", "1/3", "2/3", 0.3379], ["Nb", "2d", "1/3", "2/3", 0.8313], ["Mo", "1b", 0, 0, 0.5], ["O", "3e", 0.5, 0, 0], ["O", "6i", 0.1697, 0.8303, 0.673]], "relaxed_in": "r²SCAN+U (U = 2.7 eV on Mo)", "starting_structure": "a calculated one from the Alexandria database"}, "values": {"curie_temperature_K": null, "mean_field_temperature_K": 336, "curie_weiss_temperature_K": 335, "model_keeps_the_order": true, "magnon_bandwidth_meV": null, "mean_spins_with_what_they_induce_μB": {"Mo": 2.0}, "chief_couplings": [{"pair": "Mo–Mo", "distance_Å": 5.71, "neighbours": 6, "J_meV": 8.7}, {"pair": "Mo–Mo", "distance_Å": 7.02, "neighbours": 2, "J_meV": 1.5}, {"pair": "Mo–Mo", "distance_Å": 9.05, "neighbours": 12, "J_meV": 5.7}, {"pair": "Mo–Mo", "distance_Å": 9.9, "neighbours": 6, "J_meV": -0.3}, {"pair": "Mo–Mo", "distance_Å": 11.43, "neighbours": 6, "J_meV": -3.4}, {"pair": "Mo–Mo", "distance_Å": 12.13, "neighbours": 6, "J_meV": -2.2}, {"pair": "Mo–Mo", "distance_Å": 12.13, "neighbours": 6, "J_meV": -0.1}]}, "ground_state": {"method": "r²SCAN+U", "program": "dft", "energy_above_hull_meV_per_atom": 52, "magnetic_order": "ferromagnetic"}, "notes_on_the_results": {"notes": ["An oxide or a halide without a gap is often a false metal, whose couplings can be far from the real crystal's.", "In this calculation it is a metal. The moment on Nb (0.14 μB) counts as induced, and not as a spin. Induced moments are by Hirshfeld's partitioning.", "All of one atom's couplings add up to: Mo +86.7 meV. The model fades them out between 12 and 24 Å, and each sum is of the faded ones, though the chief couplings are given whole.", "Cooled in UppASD, the model ends in a spiral or canted state, 0.11 meV per spin below this order. That gain is only 0.2% of the cooled state's energy. In that state the Mo–Mo pairs at 9.05 Å that are parallel in this order have a mean cosine of +0.94, and the Mo–Mo pairs at 11.43 Å that are parallel in this order have a mean cosine of +0.78. That is so near to this order that it counts as the same.", "In a classical Monte Carlo (UppASD) it orders at 219 K, against 336 K in mean field. In one direction the order has next to no stiffness, so the Monte Carlo's figure depends much on the shape of the sample that was simulated, and isn't given as a value.", "Since this order isn't stable in the model, it has no magnons.", "The response is on a k-mesh of 525 points, with a smearing of 0.1 eV.", "A metal's distant couplings converge slowly. In our test on 142 metals of up to 16 atoms, by the force theorem, a k-mesh 1.5 times as fine, with the couplings faded out by 36 Å, changed the mean-field temperature by a median 1%. It changed those stiffnesses and magnon speeds that we would give as values by a median 3%, and one in ten by over 14%, and it reversed the order's stability against small turns in 9 of the metals.", "The remaining notes are on the crystal's structure and ground state.", "The lowest calculated mixture of competing phases rests on the fitted energy of Mo, with which that metal's compounds are usually off by 0.1 eV for each of its atoms, and seldom by over 0.3. Alloys and other metal-rich compounds of Mo are left out in r²SCAN+U, and one of them might lower the mixture.", "The Mo ions lie on a symmetry axis and, by a rough count from the net moment, may have their d level partly filled. Uniform strains that split it led to no clearly lower state, but no run started from a Jahn–Teller distortion that alternates from ion to ion. So r²SCAN+U could have missed a gap that needs such a distortion, or an order of the orbitals or charges.", "The ground state's Fermi level lies about 0.8 eV above a gap of about 0.6 eV, with 1 electron between them for every 15 atoms.", "The crystal comes out as a metal with its U, which suits insulators: a U favours moments, and an order of charges or orbitals that would open a gap can be missed."]}, "run_times": {"this_property": ["r²SCAN single point (15 atoms, 100 k-points, spin-polarised, light settings): 18 s on 4 vCPUs (AMD EPYC).", "r²SCAN single point with exchange couplings (15 atoms, 525 k-points, spin-polarised): 7.0 min on 4 vCPUs (Intel Xeon).", "UppASD, classical Heisenberg Monte Carlo temperature scan with the model's ground state (1 spin and 147 couplings per cell, supercells of some thousands of spins): 3.8 min on 2 vCPUs (AMD EPYC).", "Together these used 37 vCPU-minutes."]}}